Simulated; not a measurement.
{"formula": "Al2O3", "space_group": "R-3c", "property": "sound speeds, the Debye temperature, and rough estimates of the thermal conductivity", "method": {"name": "Christoffel's equation for sound, starting from the crystal as relaxed in rev-vdW-DF2", "program": "VASP 6.6.1", "run_in": "rev-vdW-DF2", "by_quantity": ["Debye temperature, longitudinal speed of sound, transverse speed of sound: rev-vdW-DF2, from the elastic constants"], "in_general": "The elastic constants, from strained cells in the ground state's own method, give the speeds and the Debye temperature. Cahill's model gives the conductivity of a glass, and Slack's formula a rough one for the crystal, with no scattering calculated and the anharmonicity guessed from Poisson's ratio. In our test on 51 measured crystals, with r²SCAN's elastic constants, Slack's was typically off by a factor of 2.6, either way. The ground state's own program gives the stresses. Our own scripts fit the elastic constants to them, and apply the published formulas."}, "structure": {"cell": {"a": 4.792, "c": 13.059}, "sites": [["Al", "12c", 0, 0, 0.1477], ["O", "18e", 0.306, 0, 0.25]], "relaxed_in": "rev-vdW-DF2", "starting_structure": "a measured one from the Crystallography Open Database"}, "values": {"longitudinal_sound_speed_of_a_polycrystal_in_km/s": 10.64, "shear_sound_speed_of_a_polycrystal_in_km/s": 6.25, "Debye_mean_of_the_sound_speeds_in_km/s": 6.91, "highest_sound_speed_in_any_direction_in_km/s": 11.01, "lowest_sound_speed_in_any_direction_in_km/s": 5.68, "acoustic_impedance_of_a_polycrystal_in_MRayl": 41.6, "Debye_temperature_from_the_elastic_constants_in_K": 1003, "least_lattice_thermal_conductivity_at_300_K_by_Cahill's_model_in_W/(m_K)": 1.78, "lattice_thermal_conductivity_at_300_K_by_Slack's_formula_in_W/(m_K)": 47.4}, "notes_on_the_results": {"notes": ["Sound, from the elastic constants by VASP's rev-vdW-DF2: in a polycrystal 10.64 km/s lengthwise and 6.25 in shear, from a bulk modulus of 239 GPa, a shear modulus of 153 GPa and a density of 3.91 g/cm³. Its acoustic impedance is 41.6 MRayl.", "The three waves' speeds in km/s are 10.90, 6.59 and 5.68 along a; 10.90, 5.98 and 5.98 along c. Over all directions they range from 5.68 to 11.01.", "Debye temperature: 1003 K, from a mean speed of 6.91 km/s, which is over the single crystal's directions and weights the slowest waves most.", "Cahill's model gives 1.78 W/(m K) at 300 K for the conductivity that its lattice would have as a glass, which is roughly the least that it could have.", "Slack's formula gives 47 W/(m K) at 300 K, for 10 atoms in the primitive cell and a Grüneisen parameter of 1.44, which is only guessed from Poisson's ratio, 0.24. No scattering of phonons was calculated."]}, "run_times": {"this_calculation": ["The learned potential PET-OMat, finite-difference Hessian to precondition DFT's relaxation, 4 runs (10 atoms): 9 to 10 s each on 4 vCPUs (AMD EPYC), summing to 38 s.", "VASP, rev-vdW-DF2 relaxation in a fixed cell for the elastic constants, 4 runs (10 atoms, 6×6×6 k-mesh, 2 steps): 60 to 89 s each on 16 vCPUs (AMD EPYC), summing to 5.3 min.", "Together these used 87 vCPU-minutes."]}}